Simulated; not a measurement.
{"material": "amorphous Al₆₆Si₂₄Y₁₀ oxide", "family": "amorphous high-κ oxides", "design": {"base": "Al", "second": "Si", "second_percent": 24, "third": "Y", "third_percent": 10, "fourth": null, "fourth_percent": 0, "nitrogen": 0}, "nominal_atomic_percent": {"Al": 25.19, "O": 61.83, "Si": 9.16, "Y": 3.82}, "method": "The learned potential PET-MAD-S 1.6 cooled 6 melts of about 100 atoms (starting temperature 3700 to 4100 K) at 81 to 91 K/ps, with its pressure corrected to DFT's, to 45% of their starting temperature, and then to 300 K in a few ps. r²SCAN+rVV10 then relaxed each glass's atoms and volume at 0 K. Springs kept the hot anions from pairing. So fast a quench leaves more disorder than a real glass has, and the composition may really crystallise or unmix. VASP then calculated the cells in r²SCAN+rVV10 at one k-point, without spin. A cell counts as relaxed if no force is over 0.15 eV/Å. A learned potential proposes how the ions follow a strain or a field, and directions in which it slides are pinned. That can leave one cell's modulus a fifth too high. The moduli are Voigt's averages, an upper bound. Neighbours are counted within 1.32 times the cation's usual distance to its three nearest anions, and their means are over the cations. The mean bond length averages each kind of bond's median. The formation energy is from the elements' crystals and molecules, whose runs had their own cutoff and k-meshes, with no correction. The electrons' responses are plain r²SCAN's. The spectrum is of independent electrons on a finer mesh, with the empty bands raised by HSE06's shift. Tauc's line is fitted where α is 30,000 to 200,000 per cm, and no gap is given where it ends well below the cells' lowest transitions. The index is at 633 nm, from ε∞ in a finite field, with that spectrum's dispersion.", "check_against_measurements": {"summary": "Against measurements on dense films and bulk glasses of oxides and oxynitrides, this method's mean error, and its root-mean-square error in a change, were: density 1% low and 5% (45 cases); Young's modulus 18% low and 21% (29 cases); index 1% high and 3% (34 cases); dielectric constant κ 3% low and 37% (76 cases); Tauc gap 13% low and 23% (31 cases, and 1 with no value). Over amorphous materials of all sorts, they were 1% high and 2% for 50 bond lengths, and 1% high and 13% for 53 coordination numbers. No formation energy or thermal conductivity was compared.", "properties": {"density": {"bar": "met", "least_change_taken_as_resolved": "12%"}, "Young's modulus": {"bar": "missed, with an error in a change of 21% (23% among films), against a bar of 11% and 64% for predicting no change", "least_change_taken_as_resolved": "26%"}, "refractive index": {"bar": "missed, with an error in a change of 4.1% among films, against a bar of 3.5% and 19% for predicting no change", "least_change_taken_as_resolved": "7%"}, "dielectric constant κ": {"bar": "missed, with an error in a change of 37% (45% among films), against a bar of 15% and 90% for predicting no change", "least_change_taken_as_resolved": "57%"}, "Tauc gap": {"bar": "missed, with an error in a change of 23%, against a bar of 9% and 39% for predicting no change", "least_change_taken_as_resolved": "26%"}, "mean bond length": {"bar": "missed, with an error in a change of 2.7% among films, against a bar of 2% and 22% for predicting no change", "least_change_taken_as_resolved": "4%"}, "mean coordination number": {"bar": "missed, with an error in a change of 13% (15% among films), against a bar of 10% and 69% for predicting no change", "least_change_taken_as_resolved": "17%"}}}, "density_g_per_cm3": {"mean": 3.109, "standard_error": 0.034, "cells": 6}, "youngs_modulus_gpa": {"mean": 109.52, "standard_error": 2.728, "cells": 6}, "refractive_index": {"mean": 1.654, "standard_error": 0.008, "cells": 4}, "static_dielectric_constant": {"mean": 8.164, "standard_error": 0.503, "cells": 4}, "tauc_gap_ev": {"mean": 6.102, "standard_error": 0.118, "cells": 4}, "mean_coordination": {"mean": 4.52, "standard_error": 0.042, "cells": 6}, "mean_bond_length_angstrom": {"mean": 1.836, "standard_error": 0.009, "cells": 6}, "formation_energy_ev_per_atom": {"mean": -3.2, "standard_error": 0.008, "cells": 6}, "reuss_lower_bound_on_youngs_modulus_gpa": 101.308, "neighbours": {"Al": {"O": {"number": 4.391, "median_distance_angstrom": 1.79}}, "O": {"Al": {"number": 1.787, "median_distance_angstrom": 1.79}, "Si": {"number": 0.593, "median_distance_angstrom": 1.626}, "Y": {"number": 0.41, "median_distance_angstrom": 2.34}}, "Si": {"O": {"number": 4.0, "median_distance_angstrom": 1.626}}, "Y": {"O": {"number": 6.609, "median_distance_angstrom": 2.34}}}, "spectrum": {"note": "Near and below the gap it includes the defect states that so fast a quench leaves.", "photon_energy_ev": [5.1, 5.6, 6.1, 6.6, 7.1, 7.6, 8.1, 8.6, 9.1], "epsilon_2": [0.0, 0.003, 0.037, 0.12, 0.263, 0.533, 0.885, 1.202, 1.5]}, "notes_on_the_results": {"remarks": ["HSE06's highest filled and lowest empty levels at Γ, which may be a defect's, lie 5.75, 5.21, 5.70, 5.39 eV apart in the cells. It puts the six levels on each side of the gap 1.20 eV further apart, on average, than r²SCAN does.", "Tauc's line is fitted to the cells' mean r²SCAN spectrum of independent electrons, raised by that much, where α is 30,000 to 200,000 cm⁻¹. α first reaches 10,000 cm⁻¹ at 6.35 eV and 100,000 cm⁻¹ at 7.60 eV.", "The cells' own indices are 1.672, 1.657, 1.632, 1.654, and those cells' mean density is 3.130 g/cm³."]}, "run_times": ["melt and quench on the learned potential PET-MAD-S 1.6 (with VASP's single points, to correct its pressure), 6 runs (97 to 102 atoms): 4,506 to 7,490 s each on 4 vCPUs (AMD EPYC).", "r²SCAN+rVV10 relaxation in VASP, 6 runs (97 to 102 atoms): 192 to 434 s each on 16 vCPUs (AMD EPYC, Intel Xeon).", "r²SCAN response to a field in VASP, 4 runs (97 to 102 atoms): 575 to 1,531 s each on 16 vCPUs (AMD EPYC, Intel Xeon).", "r²SCAN+rVV10 force constants in VASP, 4 runs (97 to 102 atoms): 325 to 659 s each on 16 vCPUs (AMD EPYC).", "r²SCAN+rVV10 elastic constants in VASP, 6 runs (97 to 102 atoms): 473 to 1,046 s each on 16 vCPUs (AMD EPYC, Intel Xeon).", "HSE06 levels in VASP, 4 runs (97 to 102 atoms): 126 to 189 s each on 16 vCPUs (AMD EPYC, Intel Xeon).", "r²SCAN optical spectrum in VASP, 4 runs (97 to 102 atoms): 297 to 599 s each on 16 vCPUs (AMD EPYC, Intel Xeon)."]}